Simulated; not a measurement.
{"formula": "MnSiN2", "space_group": "Pna2_1", "property": "magnetocrystalline anisotropy and orbital moments", "method": {"name": "r²SCAN with spin–orbit coupling, by second variation with a local stand-in for r²SCAN's exchange–correlation kernel in the spins' response", "program": "dft", "known_error": "On insulators with first-row d³ or high-spin d⁵ ions in our tests, it missed the measured anisotropy by up to 0.35 meV per magnetic atom."}, "notes": ["The finest k-mesh has 512 points, with 102 empty bands and a smearing of 0.05 eV.", "The anisotropy is for 0 K, and includes the dipolar energy.", "The remaining notes are on the crystal's structure and ground state.", "A real form can lie above another if it is made at high pressure or temperature. DFT can also misrank two forms, as r²SCAN puts rutile above anatase, and hcp Co above bcc.", "r²SCAN can choose the wrong magnetic order, or give one to a crystal that really has none."], "caution": "Some of these results are doubtful; see the notes after them.", "values": {"anisotropy_constant_MJ_per_m3": 0.1, "anisotropy_energy_meV_per_magnetic_atom": 0.027, "easy_axis": "c", "hard_axis": "a", "direction_is_clear_of_the_known_error": false}, "structure": {"cell": {"a": 5.234, "b": 6.446, "c": 5.074}, "sites": [["Mn", "4a", 0.077, 0.1252, 0], ["Si", "4a", 0.0692, 0.6249, 0.0028], ["N", "4a", 0.0511, 0.5926, 0.3441], ["N", "4a", 0.1112, 0.1579, 0.413]], "relaxed_in": "r²SCAN", "starting_structure": "a measured one from the Crystallography Open Database"}, "ground_state": {"method": "r²SCAN", "program": "dft", "energy_above_hull_meV_per_atom": 7, "magnetic_order": "antiferromagnetic"}, "notes_on_the_results": {"notes": ["In the calculated order, spins are opposed in all of the Mn–Mn pairs at 3.07 Å and in all at 3.11 Å. The real crystal's pattern can be another.", "Spin–orbit coupling is added to the collinear state by second variation. In r²SCAN the spin moments within atomic spheres are Mn ±3.87 μB. Without spin–orbit coupling, and on a rough k-mesh, the gap is about 2.5 eV.", "The easiest direction comes out as c. Spins along b cost 0.0268 meV per magnetic atom more, and along a, the hardest, 0.0425. The barrier between the first two is K = 0.100 MJ/m³. K is less than semilocal functionals usually miss by in an insulator, so which direction is easier isn't settled.", "In meV per magnetic atom, the energy along b less that along c is made of +0.0330 from spin–orbit coupling in second variation and −0.0062 from the dipolar fields of every atom's moment, an anion's too (without a sample's shape). Half the change in each element's spin–orbit energy is Mn +0.0321, Si +0.0000, N +0.0009. That splits what two elements cause together equally between them, and would add up to the first part if second order were exact.", "Orbital moments within atomic spheres are all under 0.002 μB.", "The remaining notes are on the crystal's structure and ground state.", "The crystal lies 7 meV per atom above another structure of this formula, one from our own calculations in space group I-42d.", "Without a U, the gap in r²SCAN of a compound with moments on an open d shell can be several times too narrow."]}, "run_times": {"this_property": ["r²SCAN single point with force-theorem magnetic anisotropy, 2 runs (16 atoms, 64 k-points, spin-polarised): 25 s and 2.3 min (512-point k-mesh for the non-self-consistent bands) on 16 vCPUs.", "pymatgen, Ewald sums of magnetic dipoles: 1 s on 4 vCPUs (AMD EPYC).", "Together these used 43 vCPU-minutes."]}}